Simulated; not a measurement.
{"series": "Sb through openings in monolayer 1T-HfSe₂", "what_changes": "the opening", "about": "These values are gathered from the members' own records, and the series may have further members that aren't given here. A pair of members is compared in the methods that have both. The methods disagree on it if two put it in opposite orders, each by more than any stated margin, and it's otherwise too close to tell if one is within that margin. Signs are counted likewise. A percentage is null where the mean size is within the margin. Agreement between methods doesn't show that they're right.", "quantities": [{"quantity": "the barrier for one neutral atom to pass through, from where it lands on the upper face (0 where it falls into the opening; a low one can hide a deep trap, as it leaves out the energy to get away), in eV", "methods_and_checks": ["Plane-wave PAW DFT in our DFT code, on a neutral, free-standing sheet. r²SCAN+rVV10 (in TaS₂ and NbS₂, rev-vdW-DF2) relaxed the minima and paths, which the learned potential PET-MAD-S 1.6 proposed, and the other functionals are single points at its structures. The barriers are unchecked, as we found no measured one for a metal's passage through a known opening. Against related measurements, mostly on supported sheets or bulk crystals, r²SCAN+rVV10 missed two of our marks. Taking a top under the free atom's energy plus 0.3 eV as passable, it gave 4 of 5 reported outcomes (3 of them inferred with DFT's help), but not the only one that was blocked, Au at bilayer silica. For K on graphene it gave a binding 46% (0.46 eV) stronger, and a height just over 7% lower, than those on graphite, against marks of 25% and 7%. It met our marks on 6 bond lengths in graphene's holes (1.2% off on average; 4 are EXAFS fits of N-doped carbon powders) and on adatoms' sites and magnetism (5 of 6 right, but not Co's site). The search can miss a lower path or minimum. A second one, with other random starts and twice the effort, moved 5 of 58 random cases' barriers by over 0.1 eV: one down by 0.4 eV (53%), and four up by 8 to 14%. Another learned potential led DFT to a barrier over 0.1 eV lower in 2 of 27 (by 4 to 5%), and to such a deeper minimum in 1 of 28 (by 7% of its binding). Cells about twice as large moved 10 barriers by 0.05 eV on average (1.5% of their mean, but 45% of the smallest), and their binding energies by up to 7%, though the cases that depend most on the k-mesh weren't among them. In 4 cases VASP, on the same structures, differed by up to 0.02 eV in the barrier (at most 8%) and up to 0.13 eV in the binding energy (29% of that one)."], "members": [{"member": "no defect", "note": "The finer k-mesh moved r²SCAN+rVV10's binding energy from 0.71 to 0.36 eV, so it probably depends on the cell's size too. The finer k-mesh moved r²SCAN+rVV10's barrier from 2.36 to 2.77 eV, so it probably depends on the cell's size too.", "r²SCAN+rVV10": 2.77, "HSE06+rVV10": 2.72, "rev-vdW-DF2": 2.36, "RPBE": 2.31}, {"member": "one Se vacancy in the upper face", "note": "The finer k-mesh moved r²SCAN+rVV10's binding energy from 2.83 to 3.44 eV, so it probably depends on the cell's size too. On that mesh the guest leaves a band partly filled, which at this coverage costs an energy that a lone atom wouldn't pay. The finer k-mesh moved r²SCAN+rVV10's barrier from 3.23 to 4.13 eV, so it probably depends on the cell's size too. On that mesh the guest leaves a band partly filled, which at this coverage costs an energy that a lone atom wouldn't pay.", "r²SCAN+rVV10": 4.13, "HSE06+rVV10": 4.04, "rev-vdW-DF2": 3.52, "RPBE": 3.5}, {"member": "two Se vacancies, one in each face and as close as they can be", "note": "In r²SCAN+rVV10 the opening holds the atom 4.2 eV more tightly than the perfect sheet does, so getting away costs more than passing. The finer k-mesh moved r²SCAN+rVV10's binding energy from 3.95 to 4.55 eV, so it probably depends on the cell's size too. On that mesh the guest leaves a band partly filled, which at this coverage costs an energy that a lone atom wouldn't pay. The finer k-mesh moved r²SCAN+rVV10's barrier from 1.17 to 1.80 eV, so it probably depends on the cell's size too. On that mesh the guest leaves a band partly filled, which at this coverage costs an energy that a lone atom wouldn't pay. ", "r²SCAN+rVV10": 1.8, "HSE06+rVV10": 1.77, "rev-vdW-DF2": 1.39, "RPBE": 1.48}], "agreement": {"margin": 0.1, "all methods": {"on_each_member's_sign": {"agree": 3, "disagree": 0}, "on_each_pair's_order": {"agree": 3, "disagree": 0}}, "HSE06+rVV10 against r²SCAN+rVV10": {"on_each_member's_sign": {"agree": 3, "disagree": 0}, "on_each_pair's_order": {"agree": 3, "disagree": 0}, "mean_difference": -0.0567, "mean_absolute_difference_as_percent_of_the_mean_size": 2.0, "mean_absolute_difference_in_changes_between_members_as_percent_of_their_mean_size": 2.6}, "rev-vdW-DF2 against r²SCAN+rVV10": {"on_each_member's_sign": {"agree": 3, "disagree": 0}, "on_each_pair's_order": {"agree": 3, "disagree": 0}, "mean_difference": -0.477, "mean_absolute_difference_as_percent_of_the_mean_size": 16.4, "mean_absolute_difference_in_changes_between_members_as_percent_of_their_mean_size": 8.6}, "RPBE against r²SCAN+rVV10": {"on_each_member's_sign": {"agree": 3, "disagree": 0}, "on_each_pair's_order": {"agree": 3, "disagree": 0}, "mean_difference": -0.47, "mean_absolute_difference_as_percent_of_the_mean_size": 16.2, "mean_absolute_difference_in_changes_between_members_as_percent_of_their_mean_size": 13.3}}}, {"quantity": "the atom's binding energy in the deepest minimum that was found at the opening with the sheet's atoms in their places, from the free atom (positive where it binds), in eV", "methods_and_checks": ["Plane-wave PAW DFT in our DFT code, on a neutral, free-standing sheet. r²SCAN+rVV10 (in TaS₂ and NbS₂, rev-vdW-DF2) relaxed the minima and paths, which the learned potential PET-MAD-S 1.6 proposed, and the other functionals are single points at its structures. The barriers are unchecked, as we found no measured one for a metal's passage through a known opening. Against related measurements, mostly on supported sheets or bulk crystals, r²SCAN+rVV10 missed two of our marks. Taking a top under the free atom's energy plus 0.3 eV as passable, it gave 4 of 5 reported outcomes (3 of them inferred with DFT's help), but not the only one that was blocked, Au at bilayer silica. For K on graphene it gave a binding 46% (0.46 eV) stronger, and a height just over 7% lower, than those on graphite, against marks of 25% and 7%. It met our marks on 6 bond lengths in graphene's holes (1.2% off on average; 4 are EXAFS fits of N-doped carbon powders) and on adatoms' sites and magnetism (5 of 6 right, but not Co's site). The search can miss a lower path or minimum. A second one, with other random starts and twice the effort, moved 5 of 58 random cases' barriers by over 0.1 eV: one down by 0.4 eV (53%), and four up by 8 to 14%. Another learned potential led DFT to a barrier over 0.1 eV lower in 2 of 27 (by 4 to 5%), and to such a deeper minimum in 1 of 28 (by 7% of its binding). Cells about twice as large moved 10 barriers by 0.05 eV on average (1.5% of their mean, but 45% of the smallest), and their binding energies by up to 7%, though the cases that depend most on the k-mesh weren't among them. In 4 cases VASP, on the same structures, differed by up to 0.02 eV in the barrier (at most 8%) and up to 0.13 eV in the binding energy (29% of that one)."], "members": [{"member": "no defect", "note": "The finer k-mesh moved r²SCAN+rVV10's binding energy from 0.71 to 0.36 eV, so it probably depends on the cell's size too. The finer k-mesh moved r²SCAN+rVV10's barrier from 2.36 to 2.77 eV, so it probably depends on the cell's size too.", "r²SCAN+rVV10": 0.36, "HSE06+rVV10": 0.53, "rev-vdW-DF2": 0.79, "RPBE": 0.03}, {"member": "one Se vacancy in the upper face", "note": "The finer k-mesh moved r²SCAN+rVV10's binding energy from 2.83 to 3.44 eV, so it probably depends on the cell's size too. On that mesh the guest leaves a band partly filled, which at this coverage costs an energy that a lone atom wouldn't pay. The finer k-mesh moved r²SCAN+rVV10's barrier from 3.23 to 4.13 eV, so it probably depends on the cell's size too. On that mesh the guest leaves a band partly filled, which at this coverage costs an energy that a lone atom wouldn't pay.", "r²SCAN+rVV10": 3.44, "HSE06+rVV10": 3.67, "rev-vdW-DF2": 3.23, "RPBE": 2.37}, {"member": "two Se vacancies, one in each face and as close as they can be", "note": "The finer k-mesh moved r²SCAN+rVV10's binding energy from 3.95 to 4.55 eV, so it probably depends on the cell's size too. On that mesh the guest leaves a band partly filled, which at this coverage costs an energy that a lone atom wouldn't pay. The finer k-mesh moved r²SCAN+rVV10's barrier from 1.17 to 1.80 eV, so it probably depends on the cell's size too. On that mesh the guest leaves a band partly filled, which at this coverage costs an energy that a lone atom wouldn't pay. ", "r²SCAN+rVV10": 4.55, "HSE06+rVV10": 4.84, "rev-vdW-DF2": 4.26, "RPBE": 3.39}], "agreement": {"margin": 0.1, "all methods": {"on_each_member's_sign": {"agree": 2, "disagree": 0, "too_close_to_tell": 1}, "on_each_pair's_order": {"agree": 3, "disagree": 0}}, "HSE06+rVV10 against r²SCAN+rVV10": {"on_each_member's_sign": {"agree": 3, "disagree": 0}, "on_each_pair's_order": {"agree": 3, "disagree": 0}, "mean_difference": 0.23, "mean_absolute_difference_as_percent_of_the_mean_size": 8.3, "mean_absolute_difference_in_changes_between_members_as_percent_of_their_mean_size": 2.9}, "rev-vdW-DF2 against r²SCAN+rVV10": {"on_each_member's_sign": {"agree": 3, "disagree": 0}, "on_each_pair's_order": {"agree": 3, "disagree": 0}, "mean_difference": -0.0233, "mean_absolute_difference_as_percent_of_the_mean_size": 11.1, "mean_absolute_difference_in_changes_between_members_as_percent_of_their_mean_size": 17.2}, "RPBE against r²SCAN+rVV10": {"on_each_member's_sign": {"agree": 2, "disagree": 0, "too_close_to_tell": 1}, "on_each_pair's_order": {"agree": 3, "disagree": 0}, "mean_difference": -0.853, "mean_absolute_difference_as_percent_of_the_mean_size": 30.7, "mean_absolute_difference_in_changes_between_members_as_percent_of_their_mean_size": 19.8}}}]}